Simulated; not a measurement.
{"material": "amorphous Si₉₅Zn₅ oxide", "nominal_atomic_percent": {"O": 66.1, "Si": 32.2, "Zn": 1.69}, "how_its_cells_were_made": "The learned potential PET-MAD-S 1.6 cooled 6 melts of about 100 atoms (starting temperature 4400 to 4500 K) at 98 to 99 K/ps, with its pressure corrected to DFT's, to 45% of their starting temperature, and then to 300 K in a few ps. VASP, in r²SCAN+rVV10 without spin, then relaxed each glass's atoms and volume at 0 K. Springs kept the hot anions from pairing. So fast a quench leaves more disorder than a real glass has, and the composition may really crystallise or unmix.", "cell": "Number 4 of 6. One cell's values scatter about the glass's.", "atoms_in_the_cell": {"O": 66, "Si": 32, "Zn": 2}, "structure": {"method": "A learned potential's quench, last relaxed in r²SCAN+rVV10 by our DFT code.", "cubic_cell_side_angstrom": 11.223, "positions_angstrom": {"O": [[1.78, 5.69, 2.7], [9.67, 5.5, 1.96], [7.88, 7.48, 1.99], [8.92, 3.39, 3.3], [7.57, 1.22, 2.8], [0.26, 6.96, 10.17], [3.82, 10.2, 3.22], [9.4, 5.18, 6.07], [3.27, 9.87, 7.96], [10.87, 3.08, 1.64], [7.08, 4.8, 7.15], [3.17, 8.95, 5.5], [9.83, 3.52, 8.08], [5.85, 4.32, 2.84], [2.76, 2.9, 6.34], [9.29, 1.22, 4.83], [10.01, 4.63, 10.46], [2.45, 5.25, 5.21], [8.99, 6.89, 11.01], [0.64, 1.58, 5.42], [2.12, 8.85, 10.13], [10.3, 0.22, 7.06], [6.0, 2.89, 8.46], [0.7, 8.0, 3.77], [2.17, 0.29, 9.68], [6.23, 0.72, 9.76], [9.73, 6.17, 8.43], [5.67, 11.09, 4.75], [1.49, 1.5, 0.67], [4.24, 4.79, 7.41], [9.49, 10.97, 9.69], [7.03, 2.8, 4.82], [8.55, 9.77, 0.7], [11.0, 9.4, 11.13], [3.24, 7.7, 3.13], [11.09, 10.45, 4.69], [7.66, 9.63, 5.49], [4.67, 4.78, 0.53], [7.95, 0.9, 7.91], [2.91, 5.98, 9.45], [2.12, 3.13, 3.82], [7.13, 5.48, 4.71], [7.29, 5.14, 0.82], [10.26, 0.52, 0.91], [7.78, 7.26, 6.59], [4.9, 1.48, 2.87], [8.18, 2.66, 9.88], [1.5, 7.99, 7.31], [4.12, 7.45, 7.52], [3.15, 0.89, 4.78], [6.34, 2.69, 0.96], [2.36, 3.03, 9.89], [4.02, 1.4, 11.12], [5.57, 5.65, 9.11], [11.18, 4.5, 3.92], [7.17, 9.78, 2.94], [4.85, 4.07, 5.16], [10.76, 2.23, 10.31], [9.92, 8.28, 5.51], [9.73, 9.07, 2.94], [8.79, 9.44, 7.74], [1.38, 7.77, 1.2], [4.37, 10.16, 10.34], [5.99, 0.08, 0.99], [0.63, 5.03, 7.33], [5.46, 8.48, 4.4]], "Si": [[10.69, 8.94, 4.23], [10.03, 6.18, 10.02], [7.12, 1.79, 9.0], [8.33, 9.03, 2.12], [2.96, 10.11, 9.52], [2.94, 8.56, 7.05], [1.74, 7.32, 2.7], [5.14, 0.26, 10.85], [11.14, 1.86, 0.62], [4.37, 0.35, 3.9], [9.13, 11.0, 8.1], [3.9, 8.81, 4.08], [8.24, 2.1, 3.98], [8.58, 8.63, 6.36], [0.89, 8.27, 10.99], [5.86, 4.43, 8.07], [10.62, 0.55, 5.5], [9.69, 3.24, 9.66], [5.98, 4.26, 1.23], [2.12, 2.07, 5.08], [3.5, 4.27, 5.97], [7.89, 5.73, 6.1], [10.19, 4.13, 2.68], [8.43, 6.21, 1.17], [1.57, 4.66, 3.93], [6.24, 4.15, 4.35], [4.15, 6.2, 8.49], [2.49, 1.6, 10.6], [6.22, 1.39, 1.91], [9.81, 10.49, 11.2], [6.5, 9.73, 4.4], [10.29, 4.95, 7.42]], "Zn": [[1.29, 6.46, 8.34], [3.3, 4.38, 10.66]]}}, "density": {"method": "The volume that VASP's r²SCAN+rVV10 gave after the learned potential's quench.", "known_error": "It was 4% from the measured density (root mean square) in 45 oxide glasses and dense films.", "g_per_cm3": 2.45}, "thermal_conductivity": {"method": "Calculated by the harmonic theory of Allen and Feldman, in r²SCAN+rVV10 without spin, by our plane-wave PAW DFT code. That relaxed the cell's atoms again at its volume, to 0.003 eV/Å, and found its force constants by perturbation theory, at 500 eV and Γ. They were interpolated to 4×4×4 wavevectors, with the long-ranged forces of the Born charges. A mode's diffusivity sums its couplings to the others by the heat flux, and we gave that sum's delta function a Gaussian's standard deviation of 1.5 meV, which is four spacings of the lower half of the modes. The modes have Bose–Einstein statistics, and the structure is frozen at every temperature. Anharmonicity, the long free paths of sound waves, any electrons' heat and a film's interfaces are left out.", "known_error": "It usually reads low, and it failed its check on films. For about 55 bulk oxide glasses at room temperature, it gave a median 0.8 of the measured value, and 0.65 to 1.1 for eight in ten. About a quarter of those were measured as diffusivities, which we multiplied by our own heat capacities. For 19 oxide and nitride films the median was 0.8 too, but that range was 0.5 to 1.6, and it predicted the changes between one laboratory's films no better than assuming none. In–Zn and In–Ga–Zn oxides read 0.45 to 0.75, and no oxide of Hf or Zr could be checked. Other temperatures are nearly unchecked, and the cold values can be much lower still, as Si₃N₄'s was at 100 K.", "at_300_k_w_per_m_k": 0.944, "along_x_y_and_z_at_300_k_w_per_m_k": [0.957, 1.02, 0.852], "by_temperature_w_per_m_k": {"100 K": 0.473, "150 K": 0.655, "200 K": 0.782, "250 K": 0.874, "300 K": 0.944, "400 K": 1.04, "500 K": 1.1, "600 K": 1.14}}, "dielectric_response": {"method": "Perturbation theory in r²SCAN+rVV10 by our DFT code, on a shifted 2×2×2 mesh, with the ions' part from the harmonic modes at Γ. One soft mode can dominate that part in a cell.", "known_error": "These weren't themselves checked against measurements. In 356 oxide cells both constants were a median 2% above those of a method in VASP, whose static constant erred by about 25% against measured oxides. That one was 1.6 to 1.8 times too high for five of nine films with much La or Zr, and only 0.4 to 0.6 of the four highest measured constants, those of Nb₂O₅, SrTa₂O₆, LaLuO₃ and a bismuth borate.", "electronic_dielectric_constant": 2.26, "static_dielectric_constant": 4.17, "mean_born_charges_e": {"O": -1.62, "Si": 3.22, "Zn": 1.84}}, "run_times": ["r²SCAN+rVV10 relaxation, perturbation theory with a field and Allen–Feldman sums in our DFT code (100 atoms): 460 s on 16 vCPUs (AMD EPYC)."]}